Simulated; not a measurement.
{"formula": "BaCoPuSe3", "space_group": "Cmcm", "property": "plasma frequency and Fermi velocity", "method": {"name": "r²SCAN+rVV10", "program": "The DFT code and BoltzTraP2 26.3.1", "known_error": "In our tests on 28 metals, its plasma frequencies missed the measured ones by 13% in the median and were mostly too high, most of all in the magnets Fe and FeSn, at 1.7 and 2.6 times the measured."}, "notes": ["BoltzTraP2 interpolated the bands from 810 irreducible k-points. The sums over the Fermi surface are at 300 K, without spin–orbit coupling. The plasma frequency is Drude's, unscreened. All electrons are taken to have one mean free path λ, which isn't calculated. Correlations that make electrons heavier are left out.", "In reality an actinide's 5f bands are much changed by spin–orbit coupling and by correlation, which are left out, so these figures are only a rough guide wherever those bands reach the Fermi level.", "These are the figures of the magnetic order that is given, and can change much with that order.", "The remaining notes are on the crystal's structure and ground state.", "A partly filled 5f shell has several states in r²SCAN, and a calculation can end in one that is up to 0.1 eV per atom above the lowest, with another gap and another ranking of the magnetic orders. In our tests, r²SCAN's volumes for metals with moments on plutonium ran from 6% too small to 10% too large.", "The ground state's moments on plutonium are the spins alone, without the orbital moments that spin–orbit coupling brings. The real moments on plutonium, and their order, may be quite different, and in many such metals they vanish.", "DFT can miss strong correlation in the 5f bands of plutonium, so the real states at the Fermi level may be quite different.", "r²SCAN+rVV10 can give a metal moments that are too large, or that the real one lacks, and can choose the wrong order.", "r²SCAN puts the magnetic metals Cr, Fe and Co too low in energy beside many of their compounds, so this crystal's energy above the hull may be too high."], "caution": "Some of these results are doubtful; see the notes after them.", "structure": {"cell": {"a": 4.234, "b": 13.937, "c": 10.706}, "sites": [["Ba", "4c", 0, 0.2487, 0.25], ["Co", "4c", 0, 0.5206, 0.25], ["Pu", "4a", 0, 0, 0], ["Se", "4c", 0, 0.9277, 0.25], ["Se", "8f", 0, 0.366, 0.5677]], "relaxed_in": "r²SCAN+rVV10", "starting_structure": "a calculated one from the Alexandria database"}, "values": {"plasma_frequency_eV": 0.28, "rms_fermi_velocity_1e5_m_per_s": 2.0, "resistivity_times_mean_free_path_1e-16_ohm_m2": null, "lowest_plasma_frequency_eV": 0.13, "highest_plasma_frequency_eV": 0.43, "resistivity_times_mean_free_path_along_best_axis_1e-16_ohm_m2": 670, "resistivity_times_mean_free_path_along_worst_axis_1e-16_ohm_m2": null, "spin_polarisation_of_current_percent": 100}, "ground_state": {"method": "r²SCAN+rVV10", "program": "dft", "energy_above_hull_meV_per_atom": 35, "magnetic_order": "ferrimagnetic"}, "notes_on_the_results": {"notes": ["The plasma frequency is 0.43 eV along a, 0.18 along b and 0.13 along c, with a root mean square of 0.28.", "The resistivity times λ is 670 × 10⁻¹⁶ Ω m² along a, 3500 along b and 6200 along c, with a harmonic mean of 1500. A product of over 999 isn't given as a value, since it is only rough, and the k-mesh's noise can make it far too low.", "The mean plasma frequency is 0.28 eV for the majority spin and 0.00 eV for the minority spin, which add in squares. In these sums the two spins have 0.02 and 0.00 states per eV and atom. With one relaxation time, the current's spin polarisation is 100%, in favour of the majority spin.", "A plasma frequency under 0.2 eV may be mostly the k-mesh's noise.", "In this method it has few carriers, whose number rests on a slight overlap of the bands, so these figures are only rough.", "The remaining notes are on the crystal's structure and ground state.", "The ground state's bands, in r²SCAN+rVV10, touch or overlap only slightly, and that functional can close a real gap.", "Spin–orbit coupling takes the ground state's density of states at the Fermi level from 0.04 to 0.11 per eV per atom."]}, "run_times": {"this_property": ["r²SCAN+rVV10 single point with band energies, 8 runs (12 atoms, 288 k-points, spin-polarised): from 2.6 min (bands at 134 k-points) to 6.7 min (bands at 320 k-points) on 16 vCPUs (Intel Xeon), summing to 31 min.", "BoltzTraP2, band interpolation and Boltzmann transport, 4 runs (12 atoms, 10 bands): from 3 s (66 irreducible k-points) to 5 s (810 irreducible k-points) on 4 vCPUs, summing to 17 s.", "Together these used 8.3 vCPU-hours."]}}